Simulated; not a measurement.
{"formula": "InAlTe3", "space_group": "Cc", "property": "point defect", "of": {"defect": "Te vacancy", "site": ["Te", "4a", 0.3873, 0.4259, 0.6466]}, "method": {"name": "DD-RSH-CAM supercell at one k-point, with the atoms held where r²SCAN+rVV10 left them after a search in PBEsol, and corrected for its size", "program": "VASP 6.6.1, with our DFT code for the band gap and the permittivities, and pydefect 0.10.1 for the correction", "known_error": "Seven anion vacancies' levels were 0.2 eV from measured ones on average."}, "notes": ["Charges from +2 to −2 were calculated, in a supercell of 50 atoms whose images lie 11.8 Å apart. There, at one mean-value k-point, away from Γ, VASP relaxed 16 defect structures with PBEsol, and then, with r²SCAN+rVV10, the best at each charge that the defect held. A relaxation stops, often at its first step in the second functional, once it is predicted to gain under 4 meV more in the first or 8 meV in the second, and that gain is counted. One that runs out of steps may have up to 50 meV left. The size correction (after Kumagai and Oba) uses a static permittivity of 10.4 to 13.3 by axis. Of three sites it is on the one that is lowest at a charge of +2, by 0.69 and 0.92 eV in PBEsol. Its other charges were started only there, and on another site its levels may differ.", "Only the nearest neighbours are listed, so longer bonds may be left out.", "The remaining notes are on the crystal's structure and ground state.", "The gap in r²SCAN+rVV10 is typically 20 to 30% too narrow, by our tests.", "With spin–orbit coupling a gap in r²SCAN+rVV10 is usually too narrow, so it needn't be nearer the real one than the gap without."], "caution": "Some of these results are doubtful; see the notes after them.", "structure": {"cell": {"a": 7.405, "b": 13.027, "c": 7.349, "beta": 106.73}, "sites": [["In", "4a", 0, 0.2481, 0], ["Al", "4a", 0.0296, 0.4167, 0.5079], ["Te", "4a", 0.3629, 0.0712, 0.6335], ["Te", "4a", 0.3873, 0.4259, 0.6466], ["Te", "4a", 0.4001, 0.2603, 0.0996]], "relaxed_in": "r²SCAN+rVV10", "starting_structure": "a calculated one, made by putting other elements into a structure from the Materials Project or the Crystallography Open Database and relaxing it with the learned potential PET-OMat"}, "values": {"host_band_gap_eV": 1.83, "stable_charges": [2, 0, -1, -2], "further_charges_may_be_stable": true, "transition_levels": [{"charges": "+2/0", "above_valence_band_eV": 0.11, "below_conduction_band_eV": 1.71}, {"charges": "0/-1", "above_valence_band_eV": 1.56, "below_conduction_band_eV": 0.27}, {"charges": "-1/-2", "above_valence_band_eV": 1.68, "below_conduction_band_eV": 0.15}]}, "ground_state": {"method": "r²SCAN+rVV10", "program": "our DFT code", "energy_above_hull_meV_per_atom": 0, "magnetic_order": "none"}, "notes_on_the_results": {"notes": ["VASP then ran DD-RSH-CAM on five of the defect's structures and on the perfect cell, with the atoms held. Those are the states that were stable in r²SCAN or might become so, and the hybrid hasn't tested any other charge. The valence-band top is the perfect cell's highest level, moved by r²SCAN's step from its k-point to the true top, and the gap of 1.8 eV is DD-RSH-CAM's by our DFT code. These values leave out spin–orbit coupling, which narrows the ground state's gap by 0.14 eV. DD-RSH-CAM's share of exact exchange falls from 100% at short range to 12% at long range, which is the inverse of the crystal's electronic permittivity, and is half way between at 0.4 Å.", "As the Fermi level rises through the gap, the defect's charge seems to go from +2 to 0, then −1, then −2. (+2/0) lies 0.11 eV above the valence-band top and 1.71 eV below the conduction-band bottom. It takes more than one electron at once (negative U), and there the charge +1 lies 0.72 eV higher. (0/−1) lies 1.56 eV above the valence-band top and 0.27 eV below the conduction-band bottom. (−1/−2) lies 1.68 eV above the valence-band top and 0.15 eV below the conduction-band bottom.", "Counting from the valence-band top, the study from r²SCAN+rVV10's energies, in HSE06's gap of 1.6 eV, has (0/−1) at 1.39 eV. That puts (0/−1) 0.22 eV below HSE06's conduction-band bottom.", "At a charge of +2, one In atom nearby moves 1.7 Å away from the site, and then has 4 Te at 2.73 to 3.13 Å and 1 Al at 3.33 Å. At a charge of 0, its nearest Al (at first 2.55 Å away) moves about 0.3 Å inwards, and its nearest In (at first 2.74 Å away) moves about 0.65 Å inwards. At a charge of −1, with one unpaired electron and 69% of the atoms' spin on one Al, one In and two Te, its nearest Al (at first 2.55 Å away) moves about 0.3 Å inwards, and its nearest In (at first 2.74 Å away) moves about 0.85 Å inwards. At a charge of −2, its nearest Al (at first 2.55 Å away) moves about 0.5 Å inwards, and its nearest In (at first 2.74 Å away) moves about 0.9 Å inwards.", "That near the valence-band top, and at so high a charge, (+2/0) may not lie in the gap at all, given the error of the correction for the cell's size. That near the conduction-band bottom, and at so high a charge, (−1/−2) may not lie in the gap at all, given the error of the correction for the cell's size.", "The study in r²SCAN has these doubts, which the hybrid hasn't tested. A separate search, for the crystal's doping limits, found this defect lower, with a formation energy at the valence-band top of 3.85 eV at a charge of −2, though perhaps on another site. So a stable charge or a level may be missing or wrong here.", "The charge −1 is stable by only 0.06 eV, which is within this method's error, so it may not be stable at all."]}, "run_times": {"this_property": ["Our DFT code, r²SCAN DFPT permittivity and Born charges with their ground state (10 atoms, 45 k-points, 5×5×5 k-mesh for the density and further k-points of its own for the field's response): 5.2 min on 4 vCPUs (Intel Xeon 6975P-C).", "Our DFT code, RPA@r²SCAN dielectric matrix at one q-point with its ground state (10 atoms, 3 k-points, 1,416 empty bands, 150 eV screening cutoff): 59 s on 16 vCPUs (AMD EPYC).", "Our DFT code, DD-RSH-CAM single point (10 atoms, 45 k-points): 2.6 min on 16 vCPUs (Intel Xeon).", "Our DFT code, DD-RSH-CAM's screened stand-in single point with band energies (10 atoms, 45 k-points, bands at 4 k-points): 4.0 min on 16 vCPUs (AMD EPYC).", "Our DFT code, r²SCAN single point, 2 runs (10 atoms): 8 s (3×3×3 k-mesh) and 29 s (5×5×5 k-mesh) on 4 vCPUs (Intel Xeon 6975P-C).", "Our DFT code, r²SCAN single point with band energies, 2 runs (10 atoms, 3×3×3 k-mesh): 10 s (bands at 26 k-points) and 93 s (bands at 79 k-points) on 4 vCPUs (AMD EPYC).", "Our DFT code, r²SCAN single point with band energies (10 atoms, 3×3×3 k-mesh, bands at 17 k-points): 6 s on 16 vCPUs (Intel Xeon).", "Our DFT code, HSE06 single point with band energies (10 atoms, 45 k-points, bands at 4 k-points): 2.6 min on 16 vCPUs (AMD EPYC).", "Our DFT code, r²SCAN single point with band energies (10 atoms, 4×4×4 k-mesh, bands at 4 k-points): 19 s on 4 vCPUs (AMD EPYC).", "Our DFT code, r²SCAN DFPT Γ-point phonons, permittivity and Born charges with their ground state (10 atoms, 45 k-points, 5×5×5 k-mesh for the density and further k-points of its own for the field's response): 2.6 min on 16 vCPUs (AMD EPYC).", "pydefect, finite-size charge corrections, 20 runs: 2 to 3 s each on 4 vCPUs (AMD EPYC), summing to 51 s.", "Its runs, timed or not, include those on the perfect crystal, and the semilocal search for the defect's structures."]}}